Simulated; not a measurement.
{"film": "amorphous In–Ga oxide (In:Ga = 1:2)", "defect": "an added H₂ molecule", "method": "Plane-wave PAW DFT in our DFT code, at the one k-point (¼, ¼, ¼) and at the film's own fixed lattice. r²SCAN found the structures, with the middle of a smooth cutoff at 330 eV in the searches and then at 540 eV. HSE06, DD-PBE0 and HISS are single points at those structures, at 510 eV. DD-PBE0 has 1/ε∞ = 0.284 of exact exchange, by the film's calculated ε∞, and HISS is a double range-separated hybrid. An even number of electrons was relaxed without spin, and then tested for a lower magnetic state in r²SCAN, but in the hybrids only at saddles with a narrow gap. \"HSE06, relaxed\" is no single point, but has each structure converged again in HSE06. At each charge DFT relaxed starting structures about the site, and for a full shell that stayed there a learned potential proposed more. The lowest form at the site was taken, which needn't be the lowest in the cell. Where hops were searched, it then settled, step by step, into any lower minimum that it reaches with its electrons kept, either over less than 0.2 eV or, if that minimum is no hop away, by a way no higher than its lowest hop. Values are for the settled form unless they say otherwise. Only intact H₂ was searched, and a split pair may lie lower. Its turning is treated as a harmonic vibration, which is crude in a wide void. A formation energy has the Fermi level at the conduction edge, counts O from ½O₂ and H from ½H₂ at rest, and has Kumagai and Oba's correction for a charge's images. A level (q/q′) is the Fermi level at which those charges tie. Levels are counted from the same method's conduction edge in the perfect cell, with its atoms at rest, so a negative one is in the gap and a positive one in the band. A hop moves an O or H by over 1.5 Å to another site, or changes what an H is bonded to. It keeps any trapped electrons at every minimum and saddle on its way, and in r²SCAN has a barrier back of at least 0.15 eV. Its barrier is r²SCAN's highest saddle over the start, with no zero-point energy or correction for images. Where it has several, those within 0.1 eV of that one were tested too, and some lower ones, as where its prefactor is large. Its rate adds the waiting time over any of them that lengthens the wait by a quarter or more in some method. An untested one may still be the slowest. A rate is along that one way, and counts no time in any minimum but the start. A hop's end may fall further. A single hop may be undone, so these aren't the activation energies of diffusion. Rates are from harmonic transition-state theory with quantum modes and no thermal expansion, times Skodje and Truhlar's tunnelling factor for a parabolic barrier. A prefactor is one saddle's rate divided by exp(−barrier/kT), so it includes the zero-point energy, which the barrier leaves out. Every method's rate has r²SCAN's prefactor, in which any other mode within 15 cm⁻¹ of zero counts as 15. A site that has no such form, as one that traps nothing, has no value. A hop is a site's lowest of its sort in r²SCAN, even where the defect would sooner ionise. A site has no value where none of that sort was converged, and may have none where its search suggests a lower one, so those that have one needn't be typical. Nor has it one in a method in which the hop is shallow, with a filled level at its start or a counted saddle over the conduction edge or within 0.3 eV of it. Two sites of a cell that give the same values, as where they lead to one form, count once. Each quantity is over the sites that have it in all the methods shown, and a method that lacks over a fifth of its sites isn't shown. Sites are grouped by the metals about the vacant site, the hydroxyl's O or the hydride, and for a level about the O that was taken out.", "film's_making": "The film is modelled by 8 cubic, periodic and stoichiometric cells of 180 atoms, with no surface and no hydrogen of their own. A learned potential cooled each from a melt, at 10 K/ps from 1,900 to 700 K, at no pressure. r²SCAN relaxed the cells to zero pressure, though a cube keeps a shear stress of about 1 GPa, and aged them: it put a vacancy (neutral, and +2) or a proton at each O, or a hydride beside each metal atom, relaxed, undid that and relaxed again, and kept any form that was over 0.04 eV lower with no O–O or metal–metal bond. A wider search can still find lower ones. A sputtered or ALD film isn't made so, and its structure may differ.", "known_errors": {"levels": "At 34 sites r²SCAN's search was repeated with twice the effort and another seed. Of their 60 forms, 49 kept their energy within 0.05 eV. Seven came out lower, by up to 0.4 eV (about 30% of r²SCAN's gap), and four higher, by up to 0.75. Forms in five compositions were relaxed again in cells eight times as large, in r²SCAN at the lower cutoff and with no new search. Some bare vacancies then gave their electrons to the band, and fell by 0.4 to 1.5 eV (30% of r²SCAN's gap or more), so the small cell can hold forms that a film wouldn't. They were all three neutral ones whose filled level lay within 0.3 eV of the conduction edge, three of 13 from there to 0.7, and seven of nine at +1 within 0.6, but none of 13 deeper forms. With electrons kept at the defect, 39 levels moved by 0.05 eV (root mean square; 4% of that gap), and 81 formation energies by 0.06, but 20 others, in which more than five atoms move over 0.5 Å, by 0.18 (15%). At the same structures, 16 r²SCAN levels differed in VASP by 0.04 eV, and 40 formation energies by 0.07 (root mean squares; 3 and 5% of the gap). From each method's conduction edge, 29 levels lay on average 0.57 eV higher in r²SCAN than in the RPA with G₀W₀'s edge, and 0.40 higher in HSE06 (19 and 14% of G₀W₀'s gap). DD-PBE0's and HISS's differed from the RPA's by 2 and 5% of it (root mean squares), though their gaps are 17% wider.", "hops": "At 34 sites r²SCAN's search was repeated with twice the effort and another seed. Of their 50 lowest barriers, 37 stayed within 0.05 eV. The rest moved by a median of 24%, and three several-fold, mostly as the defect began in another form. At the full cutoff and with opposite finite differences, 12 hops' r²SCAN prefactors moved by 0.08 of a decade (root mean square; 20%), but the harmonic approximation itself wasn't tested. Converged again in cells eight times as large, in r²SCAN at the lower cutoff, 61 barriers moved by 0.10 eV (root mean square; 12% of their mean), and most where the defect rearranges the film widely. Nine more had saddles whose filled level lay over r²SCAN's conduction edge or within 0.3 eV of it, and at least four of those ionised. Even with their electrons kept at the defect, the nine fell by 25% on average (17% in HSE06 at those structures), and two by over 75%. At the same structures, 31 r²SCAN barriers differed in VASP by 0.05 eV (root mean square; 6%). Against the RPA at the same structures, 36 barriers of defects with H were on average 12% lower in r²SCAN, and 7 to 8% in HSE06 and DD-PBE0, while HISS's scattered by 12%. For 24 of bare vacancies, the root mean square difference was 5% in HSE06 and DD-PBE0, 10% in r²SCAN and 14% in HISS."}, "lab_check": {"levels": "We found no measured energy of H₂ in such a film, so that is unchecked. In crystalline ZnO, r²SCAN's harmonic H–H stretch was 1.4% under the one that measured lines imply.", "hops": "We found no measured barrier or rate that is known to be this defect's, so these values are unchecked. Models of films' anneals and transistors' drift that were built on like calculations have missed their tests against measurements."}, "density_g/cm³": 5.82, "sites": "8 in 8 cells, each chosen beside its cell's widest void", "of_which_are_in_a_lower_form_of_their_cell,_to_which_the_defect_led,_and_needn't_be_typical": 1, "mean_gap_eV": {"r²SCAN": 1.84, "HSE06": 2.91, "DD-PBE0": 3.95, "HISS": 3.89, "HSE06, relaxed": 2.97}, "the formation energy at charge 0, where H₂ stays whole, in eV": {"sites": 8, "mean": {"r²SCAN": 0.24, "HSE06": 0.35, "DD-PBE0": 0.33, "HISS": 0.27, "HSE06, relaxed": 0.35}, "standard_deviation": {"r²SCAN": 0.11, "HSE06": 0.12, "DD-PBE0": 0.11, "HISS": 0.11, "HSE06, relaxed": 0.12}, "least": {"r²SCAN": 0.05, "HSE06": 0.16, "DD-PBE0": 0.15, "HISS": 0.1, "HSE06, relaxed": 0.16}, "most": {"r²SCAN": 0.4, "HSE06": 0.5, "DD-PBE0": 0.48, "HISS": 0.44, "HSE06, relaxed": 0.5}}, "the barrier of the lowest hop found at charge 0 (from H₂ to one H on metal and a hydroxyl), in eV": {"sites": 8, "mean": {"r²SCAN": 0.69, "HSE06": 0.71, "DD-PBE0": 0.73, "HISS": 0.82, "HSE06, relaxed": 0.71}, "standard_deviation": {"r²SCAN": 0.2, "HSE06": 0.19, "DD-PBE0": 0.19, "HISS": 0.2, "HSE06, relaxed": 0.19}, "least": {"r²SCAN": 0.42, "HSE06": 0.49, "DD-PBE0": 0.51, "HISS": 0.59, "HSE06, relaxed": 0.49}, "most": {"r²SCAN": 0.97, "HSE06": 0.98, "DD-PBE0": 1.01, "HISS": 1.12, "HSE06, relaxed": 0.99}}, "log10 of the rate per second of the lowest hop found at charge 0 (from H₂ to one H on metal and a hydroxyl), at 100 °C": {"sites": 8, "mean": {"r²SCAN": 3.9, "HSE06": 3.5, "DD-PBE0": 3.2, "HISS": 2.0, "HSE06, relaxed": 3.5}, "standard_deviation": {"r²SCAN": 2.7, "HSE06": 2.7, "DD-PBE0": 2.7, "HISS": 2.7, "HSE06, relaxed": 2.7}}, "log10 of the rate per second of the lowest hop found at charge 0 (from H₂ to one H on metal and a hydroxyl), at 250 °C": {"sites": 8, "mean": {"r²SCAN": 6.3, "HSE06": 6.0, "DD-PBE0": 5.8, "HISS": 4.9, "HSE06, relaxed": 6.0}, "standard_deviation": {"r²SCAN": 2.0, "HSE06": 1.9, "DD-PBE0": 1.9, "HISS": 2.0, "HSE06, relaxed": 1.9}}, "log10 of the rate per second of the lowest hop found at charge 0 (from H₂ to one H on metal and a hydroxyl), at 400 °C": {"sites": 8, "mean": {"r²SCAN": 7.6, "HSE06": 7.4, "DD-PBE0": 7.2, "HISS": 6.5, "HSE06, relaxed": 7.4}, "standard_deviation": {"r²SCAN": 1.5, "HSE06": 1.5, "DD-PBE0": 1.5, "HISS": 1.5, "HSE06, relaxed": 1.5}}, "the barrier of the lowest hop found at charge 0 (H₂ moves to another place), in eV": {"sites": 7, "mean": {"r²SCAN": 0.93, "HSE06": 0.91, "DD-PBE0": 0.91, "HISS": 0.91, "HSE06, relaxed": 0.91}, "standard_deviation": {"r²SCAN": 0.49, "HSE06": 0.48, "DD-PBE0": 0.48, "HISS": 0.5, "HSE06, relaxed": 0.48}, "least": {"r²SCAN": 0.3, "HSE06": 0.29, "DD-PBE0": 0.28, "HISS": 0.28, "HSE06, relaxed": 0.29}, "most": {"r²SCAN": 1.73, "HSE06": 1.67, "DD-PBE0": 1.68, "HISS": 1.75, "HSE06, relaxed": 1.67}}, "log10 of the rate per second of the lowest hop found at charge 0 (H₂ moves to another place), at 100 °C": {"sites": 7, "mean": {"r²SCAN": -0.6, "HSE06": -0.3, "DD-PBE0": -0.2, "HISS": -0.3, "HSE06, relaxed": -0.2}, "standard_deviation": {"r²SCAN": 7.2, "HSE06": 7.0, "DD-PBE0": 7.1, "HISS": 7.3, "HSE06, relaxed": 7.0}}, "log10 of the rate per second of the lowest hop found at charge 0 (H₂ moves to another place), at 250 °C": {"sites": 7, "mean": {"r²SCAN": 3.1, "HSE06": 3.3, "DD-PBE0": 3.3, "HISS": 3.3, "HSE06, relaxed": 3.3}, "standard_deviation": {"r²SCAN": 5.2, "HSE06": 5.1, "DD-PBE0": 5.2, "HISS": 5.3, "HSE06, relaxed": 5.1}}, "log10 of the rate per second of the lowest hop found at charge 0 (H₂ moves to another place), at 400 °C": {"sites": 7, "mean": {"r²SCAN": 5.1, "HSE06": 5.3, "DD-PBE0": 5.3, "HISS": 5.3, "HSE06, relaxed": 5.3}, "standard_deviation": {"r²SCAN": 4.2, "HSE06": 4.1, "DD-PBE0": 4.1, "HISS": 4.3, "HSE06, relaxed": 4.1}}}